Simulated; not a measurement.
{"formula": "La2Rh4CuSn3", "space_group": "P-4m2", "property": "orbital make-up of the electronic states", "method": {"name": "r²SCAN, with Löwdin's projections of the states", "program": "our DFT code", "known_error": "In our tests on 61 crystals, our DFT code and VASP agreed within 0.05 eV on a centre and 1 point on a share nine times in ten, but another choice of orbitals often changes a share by 10 to 60% of itself, and typically moves a centre by 0.1 eV, or by 0.3 for an early metal's d and 0.7 for a metal's p."}, "notes": ["Our DFT code projects the states on free atoms' orbitals, made orthogonal by Löwdin's method, and our own script averages over energy, so counts and shares are approximate.", "A shell's centre is the mean energy of the middle 80% of its filled states, over all its element's atoms, and its marks are the means around their 10% and 90% points. Its count includes its share of the bonds, so a formally empty shell has one too.", "Energies are from the Fermi level, and states are counted down to −12 eV, or −17 for La 5d, Sn 5s and Sn 5p. A shell may have gaps between its marks, so its centre is a mean and needn't be a level. Weight in a distant band can pull a mark far out, and the centre too.", "Densities of states are of both spins, and are converged to about 5%, except beside narrow peaks and in dips. Those at the Fermi level are averaged over about 0.1 eV, so beside a steep edge they take in its tail.", "The rest of the states lies in shells that aren't named, such as most elements' outer s, or in no orbital, as between the atoms. Most metals' empty p shells aren't projected on, so their neighbours' counts and shares take in part of that weight.", "The d shell of La is wide enough to take in part of the neighbours' states, so its weight in the filled states and at the Fermi level can be too high.", "The f shell of La is empty in the free atom, so its count is mixed in from other states, and its weight in the filled states and at the Fermi level depends much on the projection.", "These states are calculated without spin–orbit coupling, which would split Sn 5p."], "values": {"filled_shells": {"La 5d": {"electrons_per_atom": 2.0, "centre_eV": -2.45, "lower_mark_eV": -6.4, "upper_mark_eV": -0.4}, "La 4f": {"electrons_per_atom": 0.2, "centre_eV": -1.72, "lower_mark_eV": -4.0, "upper_mark_eV": -0.2}, "Rh 4d": {"electrons_per_atom": 8.5, "centre_eV": -2.36, "lower_mark_eV": -3.9, "upper_mark_eV": -1.1}, "Cu 3d": {"electrons_per_atom": 9.7, "centre_eV": -2.59, "lower_mark_eV": -3.5, "upper_mark_eV": -1.3}, "Sn 5s": {"electrons_per_atom": 1.3, "centre_eV": -7.99, "lower_mark_eV": -8.8, "upper_mark_eV": -4.1}, "Sn 5p": {"electrons_per_atom": 2.6, "centre_eV": -3.1, "lower_mark_eV": -4.7, "upper_mark_eV": -0.7}}, "states_at_the_fermi_level_per_eV_per_atom": 0.51, "mean_states_per_eV_per_atom_in_ranges_from_the_fermi_level": {"−1.5 to 0 eV": 0.79, "−0.3 to 0 eV": 0.5, "0 to 0.3 eV": 0.65, "0 to 1.5 eV": 0.61}, "shares_at_the_fermi_level_percent": {"Rh 4d": 34, "La 5d": 24, "Sn 5p": 23, "La 4f": 3, "Sn 5s": 3, "Cu 3d": 3, "the rest": 9}, "states_at_the_fermi_level_per_eV_per_atom_of_its_element": {"La 5d": 0.6, "La 4f": 0.084, "Rh 4d": 0.44, "Cu 3d": 0.15, "Sn 5s": 0.054, "Sn 5p": 0.39}}, "structure": {"cell": {"a": 4.366, "c": 10.96}, "sites": [["La", "2g", 0, 0.5, 0.2601], ["Rh", "1a", 0, 0, 0], ["Rh", "1b", 0.5, 0.5, 0], ["Rh", "2g", 0, 0.5, 0.6319], ["Cu", "1c", 0.5, 0.5, 0.5], ["Sn", "1d", 0, 0, 0.5], ["Sn", "2g", 0, 0.5, 0.8706]], "relaxed_in": "r²SCAN", "starting_structure": "a calculated one from the Alexandria database"}, "ground_state": {"method": "r²SCAN", "program": "our DFT code", "energy_above_hull_meV_per_atom": 46, "magnetic_order": "none"}, "notes_on_the_results": {"notes": ["Within 1.5 eV of the Fermi level the density of states, per eV and atom and averaged over about 0.1 eV, is highest (2.02) at the lower end of that range. Within 1.5 eV of the Fermi level it is lowest (0.46) at the upper end of that range."]}, "run_times": {"this_property": ["Our DFT code, r²SCAN single point with density of states (10 atoms, 256 k-points, 1,350-point k-mesh for the density of states): 44 s on 16 vCPUs (Intel Xeon)."]}}